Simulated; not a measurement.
{"film": "amorphous InGaZnO₄ of low density (4.75 g/cm³)", "defect": "an oxygen vacancy", "method": "Plane-wave PAW DFT in VASP 6.6.1, with the potentials In_d, Ga_d_GW, Zn, O and H, at 450 eV, in a periodic amorphous cell of about 72 metal atoms, made self-consistent at the one k-point (¼, ¼, ¼). Each run begins with a rough one in PBEsol, which in a charged cell gives a BRMIX warning, as it starts from neutral atoms. Every run is a single point at a structure that r²SCAN relaxed in our DFT code, in a cell that a learned potential had quenched. A defect's structure is a minimum from a search about one site. It needn't be the lowest there, nor its charge the stable one. The cell has one defect for about 100 O, and a uniform background cancels any charge. Its O are matched to the perfect film's by the least movement, which also names any vacant site, and a distance from the defect is from the nearest of that site and its H. r²SCAN and LAK are meta-GGAs, and HSE06 is a screened hybrid. A hyperfine coupling, as ESR or ENDOR sees it, is between the cell's one unpaired electron and a nucleus, with the atoms at rest, scalar relativity and no spin–orbit coupling. It has an isotropic (Fermi contact) part and a dipolar one, and its principal values include both. The core's polarisation is included for O, and left out for the metals. The nuclear g-factors are 5.586 for ¹H, −0.758 for ¹⁷O, 1.231 for ¹¹⁵In, 1.344 for ⁶⁹Ga and 0.350 for ⁶⁷Zn, from PySCF's table. An atom's spin is that within its own sphere, so the atoms' spins add up to less than one, and H's small sphere holds only about 37% of a neutral H atom's. The spread is the share of the atoms over which the spin lies, by the participation ratio of their spins' sizes. The pattern's standard deviation is that in field of all the ESR lines together, resolved splittings included, from the couplings of all the cell's In, Ga and H, taken as those isotopes, over all directions, at a g of 2 and in a much greater field. It isn't one line's width, and where one nucleus gives most of it, ESR may see separate lines. In, Ga and Zn count as bonded to O within 2.65, 2.35 and 2.5 Å, and to H within 2.45, 2.2 and 2.25, and H to O within 1.3.", "film's_making": "The film is modelled by 8 cubic, periodic and stoichiometric cells of 168 atoms, with no surface and no hydrogen of their own. A learned potential cooled each from a melt, at 10 K/ps from 1,900 to 700 K, in a swollen box that it then released, which left it less dense, with wider voids. r²SCAN relaxed the cells to zero pressure, though a cube keeps a shear stress of about 1 GPa, and aged them: it put a vacancy (neutral, and +2) or a proton at each O, or a hydride beside each metal atom, relaxed, undid that and relaxed again, and kept any form that was over 0.04 eV lower with no O–O or metal–metal bond. A wider search can still find lower ones. A sputtered or ALD film isn't made so, and its structure may differ.", "known_errors": "Such a form is almost never the stable one, and many sites have none. Of about 2,100, 99% lay over the mean of the two neighbouring charges in HSE06, and a neutral H atom by 1.7 to 3.2 eV. In eight small radicals in r²SCAN, each element's largest principal values were on average within 3% of those of PySCF with all electrons. In another, whose spin lies in a p orbital of O, r²SCAN's isotropic part there was 50% too large, and HSE06's 4%. At a Zn with spin in its d shell, the core's term that is left out can exceed the isotropic coupling. In six defects' cells in r²SCAN, four k-points moved the largest isotropic coupling by at most 3%, though in three the gap closed, so a larger cell, which wasn't tried, might not hold the electron so. LAK's and HSE06's values are at r²SCAN's structure, and would differ at their own. No second code has repeated a film.", "lab_check": "Against the largest principal values at ten nuclei, of interstitial Zn in ZnSe, H in CaF₂, muonium in MgO and the radicals ZnH, GaO and InO, HSE06's median miss was 5%, with eight within 30%, which passes our bars of 15% and three quarters. r²SCAN's was 5%, and LAK's 6%. But the only Ga and In among them, in GaO and InO, were 46 and 68% too small in HSE06, 30 and 44% in r²SCAN, and 10 and 12% in LAK. We found no measured coupling of a vacancy, or in a film.", "series": "Hyperfine couplings: oxygen vacancies in amorphous InGaZnO₄ of low density (4.75 g/cm³)", "cell": {"name": "cell 7, site 124", "atoms_with_no_defect": "In24 Ga24 Zn24 O96", "side_Å": 13.74, "film's_density_g/cm³": 4.75}, "charge": "+1", "metals_about_the_vacant_site_in_the_perfect_film": "In3Ga", "atoms_within_4_Å_of_the_defect_or_described_below,_by_their_numbers_in_this_cell,_xyz_in_Å": "the vacant site: 0.00 0.00 0.00; In 0: -1.26 0.82 1.76; Ga 40: -0.50 -1.46 -1.75; In 12: 1.66 -0.59 1.57; In 1: 1.53 1.39 -1.43; O 143: 2.60 -0.15 -0.29; O 94: 0.88 -0.45 -2.46; O 115: -2.18 -0.71 -1.39; O 90: -0.20 2.48 -1.04; O 77: 0.07 -2.79 -0.67; O 125: -1.94 -1.42 1.96; O 72: 2.04 2.55 0.32; O 159: -0.69 2.92 1.64; O 97: -3.30 0.77 0.53; O 136: 1.33 -2.66 1.83; In 14: -3.28 -1.41 0.33; Zn 49: 2.63 -1.29 -2.07; Zn 71: -0.63 -2.97 1.93; Ga 37: 0.46 3.55 0.37; Zn 64: -3.33 1.08 -1.44; O 109: -0.67 0.46 3.81; Zn 70: 0.80 1.49 4.17; Zn 48: 4.51 0.38 -0.42", "about_this_form": ["A wider search in r²SCAN has since found a lower form at this site and charge."], "electrons": "one more than O²⁻, OH⁻, H⁻ and H₂ need", "spin's_spread": {"r²SCAN": 0.062, "LAK": 0.059, "HSE06": 0.052}, "atom_with_the_most_spin_in_its_sphere": {"r²SCAN": "In 12", "LAK": "In 12", "HSE06": "In 12"}, "nuclei,_which_are_any_H_and_the_atoms_with_the_most_spin_or_contact_density": [{"nucleus": "¹¹⁵In of atom 12", "neighbours": "O at 2.12, 2.12 and 2.13 Å; nearest metal In at 3.25 Å", "from_the_defect_Å": 2.36, "in_the_perfect_film": "O at 2.12, 2.15, 2.17, 2.21 and 2.24 Å; nearest metal Zn at 3.10 Å", "moved_from_there_Å": 0.12, "spin_in_s,_p_and_d": {"r²SCAN": "0.078 0.064 0.008", "LAK": "0.081 0.072 0.006", "HSE06": "0.092 0.065 0.010"}, "isotropic_coupling_MHz": {"r²SCAN": 2397, "LAK": 2388, "HSE06": 2591}, "principal_values_MHz": {"r²SCAN": [2323, 2325, 2543], "LAK": [2307, 2309, 2549], "HSE06": [2511, 2513, 2750]}}, {"nucleus": "¹¹⁵In of atom 0", "neighbours": "O at 2.09, 2.16, 2.18, 2.35 and 2.39 Å; nearest metal In at 3.15 Å", "from_the_defect_Å": 2.32, "in_the_perfect_film": "O at 2.07, 2.10, 2.12, 2.18, 2.23 and 2.57 Å; nearest metal Ga at 3.17 Å", "moved_from_there_Å": 0.38, "spin_in_s,_p_and_d": {"r²SCAN": "0.035 0.036 0.010", "LAK": "0.037 0.040 0.009", "HSE06": "0.039 0.036 0.010"}, "isotropic_coupling_MHz": {"r²SCAN": 1007, "LAK": 977, "HSE06": 1069}, "principal_values_MHz": {"r²SCAN": [961, 963, 1099], "LAK": [927, 928, 1077], "HSE06": [1018, 1021, 1169]}}, {"nucleus": "¹⁷O of atom 109", "neighbours_(and_how_many_O_each_metal_has)": "Zn at 1.83 Å (3 O), In at 2.16 Å (5 O), In at 2.21 Å (5 O)", "from_the_defect_Å": 3.89, "in_the_perfect_film": "Zn at 1.82 Å (3 O), In at 2.07 Å (6 O), In at 2.12 Å (5 O)", "moved_from_there_Å": 1.3, "spin_in_s,_p_and_d": {"r²SCAN": "0.004 0.071 0.000", "LAK": "0.004 0.070 0.000", "HSE06": "0.004 0.070 0.000"}, "isotropic_coupling_MHz": {"r²SCAN": -30.7, "LAK": -33.5, "HSE06": -29.8}, "principal_values_MHz": {"r²SCAN": [-16.9, -17.2, -57.9], "LAK": [-20.9, -21.2, -58.4], "HSE06": [-15.9, -16.2, -57.1]}}, {"nucleus": "¹⁷O of atom 143", "neighbours_(and_how_many_O_each_metal_has)": "Zn at 1.99 Å (4 O), Zn at 2.12 Å (4 O), In at 2.13 Å (3 O), In at 2.19 Å (5 O)", "from_the_defect_Å": 2.62, "in_the_perfect_film": "Zn at 1.91 Å (4 O), Zn at 2.11 Å (4 O), In at 2.17 Å (5 O), In at 2.18 Å (6 O)", "moved_from_there_Å": 0.11, "spin_in_s,_p_and_d": {"r²SCAN": "0.004 0.050 0.000", "LAK": "0.004 0.053 0.000", "HSE06": "0.005 0.050 0.000"}, "isotropic_coupling_MHz": {"r²SCAN": -36.7, "LAK": -38.3, "HSE06": -39.9}, "principal_values_MHz": {"r²SCAN": [-26.7, -26.8, -56.5], "LAK": [-28.5, -28.7, -57.5], "HSE06": [-29.8, -29.8, -60.0]}}, {"nucleus": "⁶⁷Zn of atom 48", "neighbours": "O at 1.91, 1.98, 1.99 and 2.06 Å; nearest metal Ga at 2.85 Å", "from_the_defect_Å": 4.54, "in_the_perfect_film": "O at 1.91, 1.91, 1.99 and 2.03 Å; nearest metal Ga at 2.83 Å", "moved_from_there_Å": 0.05, "spin_in_s,_p_and_d": {"r²SCAN": "0.002 0.002 0.002", "LAK": "0.002 0.002 0.002", "HSE06": "0.002 0.002 0.001"}, "isotropic_coupling_MHz": {"r²SCAN": 6.7, "LAK": 6.4, "HSE06": 6.6}, "principal_values_MHz": {"r²SCAN": [5.8, 6.2, 8.0], "LAK": [5.6, 5.9, 7.8], "HSE06": [5.9, 6.1, 7.7]}}, {"nucleus": "⁶⁷Zn of atom 70", "neighbours": "O at 1.81, 1.83 and 2.15 Å; nearest metal Ga at 3.22 Å", "from_the_defect_Å": 4.5, "in_the_perfect_film": "O at 1.80, 1.82 and 2.14 Å; nearest metal Ga at 3.03 Å", "moved_from_there_Å": 0.53, "spin_in_s,_p_and_d": {"r²SCAN": "-0.002 -0.002 0.003", "LAK": "-0.002 -0.002 0.003", "HSE06": "-0.002 -0.002 0.002"}, "isotropic_coupling_MHz": {"r²SCAN": -7.7, "LAK": -8.2, "HSE06": -6.7}, "principal_values_MHz": {"r²SCAN": [-7.0, -7.7, -8.3], "LAK": [-7.6, -8.3, -8.9], "HSE06": [-6.2, -6.8, -7.2]}}], "ESR_pattern's_standard_deviation_mT": {"whole": {"r²SCAN": 267.1, "LAK": 265.1, "HSE06": 287.9}, "without_the_nucleus_that_adds_most": {"r²SCAN": 103.6, "LAK": 100.6, "HSE06": 110.0}}, "run_times": ["r²SCAN single point with spin, and hyperfine couplings, in VASP (167 atoms): 2,853 s on 16 vCPUs (AMD EPYC).", "LAK single point with spin, and hyperfine couplings, in VASP (167 atoms): 2,760 s on 16 vCPUs (AMD EPYC).", "HSE06 single point with spin, and hyperfine couplings, in VASP (167 atoms): 3,280 s on 32 vCPUs (Intel Xeon)."]}